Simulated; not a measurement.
{"formula": "Mg4CuGa5", "space_group": "I4", "property": "orbital make-up of the electronic states", "method": {"name": "r²SCAN, with Löwdin's projections of the states", "program": "our DFT code", "known_error": "In our tests on 61 crystals, our DFT code and VASP agreed within 0.05 eV on a centre and 1 point on a share nine times in ten, but another choice of orbitals often changes a share by 10 to 60% of itself, and typically moves a centre by 0.1 eV, or by 0.3 for an early metal's d and 0.7 for a metal's p."}, "notes": ["Our DFT code projects the states on free atoms' orbitals, made orthogonal by Löwdin's method, and our own script averages over energy, so counts and shares are approximate.", "A shell's centre is the mean energy of the middle 80% of its filled states, over all its element's atoms, and its marks are the means around their 10% and 90% points. Its count includes its share of the bonds, so a formally empty shell has one too.", "Energies are from the Fermi level, and states are counted down to −12 eV, or −17 for Ga 4s and Ga 4p. A shell may have gaps between its marks, so its centre is a mean and needn't be a level. Weight in a distant band can pull a mark far out, and the centre too.", "Densities of states are of both spins, and are converged to about 5%, except beside narrow peaks and in dips. Those at the Fermi level are averaged over about 0.1 eV, so beside a steep edge they take in its tail.", "The rest of the states lies in shells that aren't named, such as most elements' outer s, or in no orbital, as between the atoms. Most metals' empty p shells aren't projected on, so their neighbours' counts and shares take in part of that weight."], "values": {"filled_shells": {"Cu 3d": {"electrons_per_atom": 9.7, "centre_eV": -3.71, "lower_mark_eV": -4.4, "upper_mark_eV": -2.9}, "Ga 4s": {"electrons_per_atom": 1.3, "centre_eV": -6.15, "lower_mark_eV": -10.1, "upper_mark_eV": -1.9}, "Ga 4p": {"electrons_per_atom": 2.7, "centre_eV": -3.08, "lower_mark_eV": -7.5, "upper_mark_eV": -0.6}}, "states_at_the_fermi_level_per_eV_per_atom": 0.26, "mean_states_per_eV_per_atom_in_ranges_from_the_fermi_level": {"−1.5 to 0 eV": 0.36, "−0.3 to 0 eV": 0.3, "0 to 0.3 eV": 0.25, "0 to 1.5 eV": 0.31}, "shares_at_the_fermi_level_percent": {"Ga 4p": 71, "Ga 4s": 6, "Cu 3d": 2, "the rest": 20}, "states_at_the_fermi_level_per_eV_per_atom_of_its_element": {"Cu 3d": 0.06, "Ga 4s": 0.032, "Ga 4p": 0.36}}, "structure": {"cell": {"a": 8.018, "c": 5.96}, "sites": [["Mg", "8c", 0.0485, 0.3083, 0], ["Cu", "2a", 0, 0, 0.1846], ["Ga", "2a", 0, 0, 0.7865], ["Ga", "8c", 0.0686, 0.2223, 0.4764]], "relaxed_in": "r²SCAN", "starting_structure": "a calculated one from the Alexandria database"}, "ground_state": {"method": "r²SCAN", "program": "our DFT code", "energy_above_hull_meV_per_atom": 100, "magnetic_order": "none"}, "notes_on_the_results": {"notes": ["Within 1.5 eV of the Fermi level the density of states, per eV and atom and averaged over about 0.1 eV, is highest (0.46) at −1.15 eV. Within 1.5 eV of the Fermi level it is lowest (0.24) at +0.25 eV."]}, "run_times": {"this_property": ["Our DFT code, r²SCAN single point with density of states (10 atoms, 8×8×8 k-mesh, 14×14×14 k-mesh for the density of states): 61 s on 16 vCPUs (Intel Xeon)."]}}